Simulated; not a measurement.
{"formula": "Ag3ZrCl7", "space_group": "Cm", "property": "refractive index and optical absorption", "method": {"name": "r²SCAN+rVV10 by independent particles, moved to HSE06's gap, without excitons, local fields, phonons or spin–orbit coupling", "program": "dft", "known_error": "In our tests on 54 crystals with direct gaps over 1.2 eV, it missed the refractive index measured below the gap by 3% on average, while Abbe numbers were about a quarter too high, and absorption near the edge was often only half the measured."}, "notes": ["The onsets share the error of HSE06's gap. In our tests on nine compounds of Cu with an early transition metal, HSE06 was usually too wide, by 0.3 eV on average, and in two such oxides of Ag it was within 0.25.", "The remaining notes are on the crystal's structure and ground state.", "r²SCAN+rVV10 puts Cu's and Ag's filled d levels too high, so such a compound's gap is typically 1 to 2 eV too narrow, and can close."], "caution": "The crystal's structure or ground state is in some doubt; see the notes after the results.", "values": {"refractive_index_at_long_wavelengths": 1.93, "electronic_permittivity": 3.71, "refractive_index_at_589_nm": 1.98, "refractive_index_at_589_nm_by_polarisation": {"along b": 1.97, "along a": 1.99, "perpendicular to the ab plane": 1.99}, "birefringence_at_long_wavelengths": 0.024, "birefringence_at_589_nm": 0.025, "abbe_number": 21, "onset_of_direct_absorption_at_1_per_μm_eV": 3.74, "onset_above_band_gap_eV": 0.24, "onset_of_direct_absorption_at_10_per_μm_eV": 4.12, "direct_absorption_at_589_nm_per_μm": 0, "efficiency_of_an_ideal_solar_cell_0.5_μm_thick_by_direct_absorption_percent": 0.8}, "structure": {"cell": {"a": 13.196, "b": 7.222, "c": 7.892, "beta": 131.2}, "sites": [["Ag", "2a", 0, 0, 0], ["Ag", "4b", 0.0753, 0.2011, 0.6285], ["Zr", "2a", 0.6637, 0, 0.3327], ["Cl", "2a", 0.1713, 0, 0.9596], ["Cl", "2a", 0.7298, 0, 0.7267], ["Cl", "2a", 0.5845, 0, 0.963], ["Cl", "4b", 0.325, 0.2514, 0.4797], ["Cl", "4b", 0.4896, 0.24, 1.2297]], "relaxed_in": "r²SCAN+rVV10", "starting_structure": "a calculated one from the Alexandria database"}, "ground_state": {"method": "r²SCAN+rVV10", "program": "dft", "energy_above_hull_meV_per_atom": 49, "magnetic_order": "none"}, "notes_on_the_results": {"notes": ["Every transition is moved up by 1.02 eV, which makes the least direct gap 3.51 eV, as in HSE06. That is also its band gap, to within 0.02 eV.", "The transition across r²SCAN+rVV10's least direct gap, at Γ, is weak: its Kane energy 2|p|²/m is 0.09 eV, as a mean over polarisations. The first transition at that point whose mean Kane energy is 1 eV or more lies 1.95 eV higher.", "Some polarisation reaches 1 per μm at 3.53 eV, and at 3.81 eV all of them do, a spread of 0.28 eV. The first polarisation lies along b and the last at 3° from c, 90° apart. In between, the strongest absorption falls back to 1.9 per μm, at 3.72 eV.", "Up to 11 eV, the mean ε₂, smoothed by 0.1 eV, has 5 peaks, of which the lowest in energy and the most prominent are 1.6 at 4.4 eV, 3.1 at 5.4 eV, 2.7 at 6.4 eV and 4.4 at 8.5 eV.", "The remaining notes are on the crystal's structure and ground state.", "The crystal's relaxation moved far from the starting structure."]}, "run_times": {"this_property": ["HSE06 single point with band energies (11 atoms, 36 k-points, bands at 5 k-points): 14 s on 16 vCPUs (AMD EPYC).", "r²SCAN+rVV10 single point with independent-particle optics (11 atoms, 4×4×4 k-mesh, 116 bands, k·p interpolation between the k-points): 98 s on 4 vCPUs (Intel Xeon).", "r²SCAN+rVV10 single point with independent-particle optics (11 atoms, 4×4×4 k-mesh, 1 k-point for the optics, 25 empty bands): 84 s on 4 vCPUs (Intel Xeon).", "Together these used 16 vCPU-minutes."]}}